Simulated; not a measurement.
{"material": "amorphous Zr₅₅Ta₂₅Si₂₀", "nominal_atomic_percent": {"Si": 20.0, "Ta": 25.0, "Zr": 55.0}, "how_its_cells_were_made": "The learned potential PET-MAD-S 1.6 cooled 6 melts of about 100 atoms (starting temperature 2700 to 3000 K) at 30 to 33 K/ps, with its pressure corrected to DFT's, to 45% of their starting temperature, and then to 300 K in a few ps. VASP, in r²SCAN at one k-point, without spin, then relaxed each glass's atoms and volume at 0 K. So fast a quench leaves more disorder than a real glass has, and the composition may really crystallise or unmix.", "cell": "Number 1 of 6. One cell's values scatter about the glass's.", "atoms_in_the_cell": {"Si": 20, "Ta": 24, "Zr": 54}, "structure": {"method": "A learned potential's quench, relaxed in r²SCAN by VASP.", "cubic_cell_side_angstrom": 12.533, "positions_angstrom": {"Si": [[10.08, 3.51, 3.82], [5.57, 11.35, 1.58], [2.84, 10.62, 10.11], [8.55, 10.62, 4.72], [12.1, 9.53, 6.01], [3.3, 6.66, 8.66], [5.27, 5.09, 11.5], [1.82, 11.13, 1.62], [8.89, 8.33, 8.38], [3.78, 3.94, 6.31], [8.85, 6.3, 0.89], [2.37, 7.81, 3.62], [11.21, 9.27, 12.44], [5.12, 11.32, 6.47], [12.42, 4.77, 9.8], [2.95, 2.38, 3.33], [10.19, 1.21, 7.26], [6.67, 7.42, 4.82], [6.13, 2.07, 8.21], [7.84, 3.9, 8.68]], "Ta": [[1.96, 2.02, 5.88], [6.59, 4.22, 1.24], [0.71, 0.44, 3.8], [9.91, 6.24, 9.6], [2.6, 11.71, 6.31], [0.23, 2.37, 8.22], [6.7, 9.28, 3.07], [6.59, 12.3, 11.71], [0.26, 8.83, 1.99], [1.43, 10.21, 4.22], [11.75, 11.4, 1.57], [11.38, 1.26, 12.37], [10.94, 9.28, 9.9], [9.7, 0.51, 4.79], [10.85, 1.33, 2.49], [4.71, 6.63, 3.0], [12.37, 12.31, 6.32], [11.06, 10.73, 4.03], [1.28, 1.94, 10.85], [1.79, 0.14, 8.82], [11.79, 2.53, 5.59], [0.27, 3.94, 0.01], [12.43, 7.53, 4.35], [8.92, 8.08, 11.31]], "Zr": [[5.19, 4.68, 8.6], [6.46, 7.26, 9.66], [11.21, 6.0, 2.43], [6.28, 7.13, 0.59], [3.55, 4.14, 1.14], [10.52, 3.14, 10.67], [2.33, 5.18, 4.3], [6.99, 9.37, 6.67], [8.54, 11.92, 2.11], [7.4, 9.85, 0.31], [3.6, 12.29, 12.19], [1.6, 1.32, 1.15], [3.58, 12.12, 3.45], [5.14, 9.7, 11.14], [4.37, 9.19, 4.88], [11.43, 7.46, 7.56], [8.23, 2.98, 6.07], [9.52, 8.11, 5.13], [9.7, 11.45, 11.68], [8.31, 1.22, 9.57], [4.13, 9.24, 8.16], [1.55, 9.15, 12.01], [11.38, 0.05, 9.38], [0.52, 11.6, 11.48], [7.99, 4.85, 11.18], [3.64, 7.23, 11.46], [8.1, 5.59, 3.5], [7.69, 10.51, 9.56], [9.92, 3.83, 1.06], [6.43, 12.18, 4.2], [0.91, 7.33, 9.68], [8.2, 1.89, 0.05], [1.86, 7.94, 6.49], [3.76, 9.15, 1.69], [0.67, 10.13, 8.41], [2.57, 4.6, 10.55], [0.33, 3.42, 2.94], [5.34, 2.41, 11.09], [9.59, 8.75, 2.05], [1.42, 4.91, 7.36], [5.04, 12.24, 9.13], [11.03, 5.35, 5.51], [5.32, 3.97, 3.94], [4.64, 6.48, 6.26], [9.95, 10.69, 7.23], [1.68, 6.43, 1.32], [7.79, 2.3, 3.19], [10.42, 3.97, 7.97], [3.38, 2.39, 8.55], [5.33, 1.56, 1.71], [7.54, 0.04, 6.88], [4.84, 1.47, 5.82], [11.37, 6.48, 12.04], [7.99, 6.11, 6.99]]}}, "density": {"method": "The volume that VASP's r²SCAN gave after the learned potential's quench.", "known_error": "Against 31 measured amorphous metals it was 3% high on average, and its root-mean-square error in a change was 9%.", "g_per_cm3": 8.29}, "resistivity": {"method": "Calculated by the Kubo–Greenwood formula, in r²SCAN without spin, by our plane-wave PAW DFT code, at 500 eV on a shifted 3×3×3 mesh. The formula's delta function is broadened to a half-width of 0.1 eV at 1/e of its height. The conductivity is averaged over the axes. The structure is VASP's relaxed one, with no thermal motion, so the temperature enters only by the Fermi function. Spin–orbit coupling, localisation beyond the cell, and a real sample's impurities, voids and surfaces are left out.", "known_error": "It narrowly missed our bar on 93 measured amorphous metals with under 40% of Mn, Fe and Co. It was about 10% low on average, and the root-mean-square error of the logarithm was 26% (32% among films), against 53% for one constant. By a split made afterwards, the 71 that are based on transition metals give 21% against 28%, with 83% of clearly different pairs in the right order, where our bar is 85%. All ten that measure over 300 µΩ cm came out at 0.4 to 0.7 of that. Only one of the 93 held nitrogen, and none was a boride or phosphide of an early transition metal.", "at_300_k_microohm_cm": 186.0, "at_other_broadenings_microohm_cm": {"0.05 eV": 189.0, "0.2 eV": 182.0, "0.4 eV": 170.0}, "notes_on_the_results": {"cautions": ["Among the checked alloys that were calculated at 100 to 200 µΩ cm, one constant did as well as this method (22%), so a small difference from another such alloy may not be real."]}}, "density_of_states": {"method": "Our sums over the same levels, in r²SCAN without spin, by our plane-wave PAW DFT code, each broadened by exp(−x²/s²) with s = 0.15 eV, and counting both spins.", "known_error": "It wasn't checked against measurements. A measured Sommerfeld coefficient is larger than the bare one, by the electrons' coupling to vibrations and spins.", "at_the_fermi_level_per_ev_and_atom": 0.81}, "run_times": ["r²SCAN ground state and Kubo–Greenwood sums in our DFT code (98 atoms): 327 s on 16 vCPUs (AMD EPYC)."]}